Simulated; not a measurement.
{"formula": "Ca6Bi2AsP", "space_group": "P2_1/c", "property": "band gap under pressure", "method": {"name": "r²SCAN+rVV10, from cells of slightly less and more volume with the shape and atoms relaxed, at 0 K", "program": "dft", "known_error": "In our tests of r²SCAN on nine mostly stiff crystals without moments, the gap's dE/d ln V was on average 1.0 eV from the measured one and its dE/dP 7 meV per GPa, though a soft crystal's error per GPa can be many times that."}, "notes": ["The slopes leave out spin–orbit coupling, which can change them.", "The remaining notes are on the crystal's structure and ground state.", "Without spin–orbit coupling, the gap in r²SCAN+rVV10 of a compound of Pb, Bi or Po can be far wider than the real one, as it is in PbTe and Bi₂Te₃.", "With spin–orbit coupling a gap in r²SCAN+rVV10 is usually too narrow, so it needn't be nearer the real one than the gap without."], "structure": {"cell": {"a": 7.514, "b": 7.875, "c": 13.065, "beta": 125.12}, "sites": [["Ca", "4e", 0.1447, 0.0444, 0.2525], ["Ca", "4e", 0.2504, 0.6944, 0.054], ["Ca", "4e", 0.3635, 0.1993, 0.0547], ["Bi", "4e", 0.2678, 0.0653, 0.7499], ["As", "2a", 0, 0, 0], ["P", "2d", 0.5, 0, 0.5]], "relaxed_in": "r²SCAN+rVV10", "starting_structure": "a calculated one from the Alexandria database"}, "values": {"gap_slope_with_pressure_meV_per_GPa": 57.3, "gap_slope_with_log_volume_eV": -2.29, "least_direct_gap_slope_with_log_volume_eV": -2.29, "hydrostatic_bulk_modulus_GPa": 39.9}, "ground_state": {"method": "r²SCAN+rVV10", "program": "dft", "energy_above_hull_meV_per_atom": 6, "band_gap_eV": 1.3, "band_gap_with_spin_orbit_eV": 1.02, "magnetic_order": "none"}, "notes_on_the_results": {"notes": ["With 2% less and more volume (steps of 0.02 in ln V), and the shape and atoms relaxed, the pressure changes by +0.83 and −0.77 GPa, which is a bulk modulus of 39.9 GPa. Each 1% of volume changes a by 0.38%, b by 0.26% and c by 0.36%, and the angles too.", "The r²SCAN+rVV10 gap changes by +44 meV when squeezed and by −48 meV when stretched, so dE/d ln V is −2.29 eV and dE/dP is 57.3 meV per GPa.", "The gap stays direct, so the least direct gap has nearly the same slope."]}, "run_times": {"this_property": ["r²SCAN+rVV10 relaxation in a fixed cell, 7 runs (20 atoms, 72 k-points): from 17 s (1 step) to 45 s (4 steps) on 16 vCPUs (AMD EPYC), summing to 3.7 min.", "r²SCAN+rVV10 single point with band energies, 3 runs (20 atoms, 18 k-points): from 17 s (bands at 38 k-points) to 18 s (bands at 47 k-points) on 16 vCPUs (AMD EPYC), summing to 53 s.", "Together these used 73 vCPU-minutes."]}}